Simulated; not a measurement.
{"formula": "Cr2FePd8", "space_group": "C2/m", "property": "Bader charges", "method": {"name": "r²SCAN, with Bader's analysis of the density", "program": "our DFT code", "known_error": "In our tests on over 100 crystals, our DFT code's and VASP's mean charges of an element differed by 0.01 e in the median, and by about 0.3 e at most, in perchlorates, where our DFT code's match a calculation with all the electrons."}, "notes": ["Sites are numbered by element in the order of the structure's list, and are given only where an element's atoms differ by 0.05 e or more.", "A Bader charge is not an oxidation state: in a salt it's usually smaller, and in an alloy it also counts how the atoms share the space.", "Our own script averages the atoms' charges, and gives any maximum of the density on a bond between two like atoms of a non-metal or metalloid to those atoms.", "Electrons between the atoms, as in an electride, count as an atom's unless the density has a maximum there.", "The remaining notes are on the crystal's structure and ground state.", "r²SCAN puts the magnetic metals Cr, Fe and Co too low in energy beside many of their compounds, so one that has been made can seem unstable, most of all where that element is among its competing phases.", "r²SCAN can give a metal moments that are too large, or that the real one lacks, and can choose the wrong order."], "values": {"mean_charges_e": {"Cr": 0.93, "Fe": 0.84, "Pd": -0.34}, "charges_of_unlike_sites_e": {"Pd1": -0.38, "Pd2": -0.34, "Pd3": -0.39, "Pd4": -0.25}, "mean_basin_volumes_Å3": {"Cr": 10.8, "Fe": 10.9, "Pd": 16.0}}, "structure": {"cell": {"a": 13.858, "b": 3.94, "c": 6.122, "beta": 106.06}, "sites": [["Cr", "4i", 0.2752, 0, 0.3598], ["Fe", "2a", 0, 0, 0], ["Pd", "4i", 0.0949, 0, 0.4513], ["Pd", "4i", 0.1793, 0, 0.9145], ["Pd", "4i", 0.3605, 0, 0.813], ["Pd", "4i", 0.4565, 0, 0.2683]], "relaxed_in": "r²SCAN", "starting_structure": "a calculated one from the Alexandria database"}, "ground_state": {"method": "r²SCAN", "program": "our DFT code", "energy_above_hull_meV_per_atom": 19, "magnetic_order": "antiferromagnetic"}, "run_times": {"this_property": ["Our DFT code, r²SCAN single point with Bader charges (22 atoms, 280 k-points, spin-polarised): 3.3 min on 16 vCPUs (Intel Xeon)."]}}